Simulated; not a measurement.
{"formula": "La3Ni2", "space_group": "R-3c", "property": "plasma frequency and Fermi velocity", "method": {"name": "r²SCAN", "program": "The DFT code and BoltzTraP2 26.3.1", "known_error": "In our tests on 28 metals, its plasma frequencies missed the measured ones by 13% in the median and were mostly too high, most of all in the magnets Fe and FeSn, at 1.7 and 2.6 times the measured."}, "notes": ["BoltzTraP2 interpolated the bands from 627 irreducible k-points. The sums over the Fermi surface are at 300 K, without spin–orbit coupling. The plasma frequency is Drude's, unscreened. All electrons are taken to have one mean free path λ, which isn't calculated. Correlations that make electrons heavier are left out."], "caution": "The crystal's structure or ground state is in some doubt; see the notes after the results.", "structure": {"cell": {"a": 6.998, "c": 19.221}, "sites": [["La", "18e", 0.3684, 0, 0.25], ["Ni", "12c", 0, 0, 0.186]], "relaxed_in": "r²SCAN", "starting_structure": "a calculated one from the Alexandria database"}, "values": {"plasma_frequency_eV": 2.45, "rms_fermi_velocity_1e5_m_per_s": 2.99, "resistivity_times_mean_free_path_1e-16_ohm_m2": 26.7, "lowest_plasma_frequency_eV": 2.13, "highest_plasma_frequency_eV": 2.98, "resistivity_times_mean_free_path_along_best_axis_1e-16_ohm_m2": 17.2, "resistivity_times_mean_free_path_along_worst_axis_1e-16_ohm_m2": 36.9}, "ground_state": {"method": "r²SCAN", "program": "dft", "energy_above_hull_meV_per_atom": 47, "magnetic_order": "none"}, "notes_on_the_results": {"notes": ["The plasma frequency is 2.13 eV in the ab plane and 2.98 along c, with a root mean square of 2.45. On their own k-mesh, these sums have 0.70 states per eV and atom at the Fermi level.", "The resistivity times λ is 36.9 × 10⁻¹⁶ Ω m² in the ab plane and 17.2 along c, with a harmonic mean of 26.7.", "The remaining notes are on the crystal's structure and ground state.", "Another structure of this formula, one built by analogy with a form of Gd₃Ni₂, in space group C2/m, lies 43 meV per atom below the crystal."]}, "run_times": {"this_property": ["r²SCAN single point with band energies (10 atoms, 196 k-points, bands at 40 k-points): 17 s on 4 vCPUs (Intel Xeon).", "r²SCAN single point with band energies, 6 runs (10 atoms, 196 k-points): from 13 s (bands at 94 k-points) to 44 s (bands at 627 k-points) on 16 vCPUs, summing to 2.7 min.", "BoltzTraP2, band interpolation and Boltzmann transport, 4 runs (10 atoms, 7 bands): from 3 s (94 irreducible k-points) to 7 s (40 irreducible k-points) on 4 vCPUs (Intel Xeon), summing to 19 s.", "Together these used 46 vCPU-minutes."]}}